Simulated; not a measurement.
{"step": "Ru(EtCp)(dmpd)* → Ru(EtCp)* + dmpd*", "covered_by": "(EtCp)*, 1 in the cell, or 0.6 a nm²", "abbreviations": {"dmpd": "2,4-dimethylpentadienyl, C7H11", "EtCp": "ethylcyclopentadienyl, C7H9"}, "face": "Ru(0001)", "about": "Part of a network of reactions for the thermal atomic layer deposition of Ru on itself. The slab was cut from the crystal at rev-vdW-DF2's lattice (a = 2.711, c = 4.276 Å), and is 6.4 Å thick, with its lowest 50% of atoms held. In rev-vdW-DF2's tests of this slab with Cl, CO and an adatom, a finer k-mesh than the energies' moved an energy of adsorption by up to 0.01 eV (0.5%), a wider cell (where the site was the same) by 0.01 eV (0.6%), and more held layers by 0.07 eV (3.3%), where the percentages are of those energies' mean size.", "method": "Plane-wave PAW DFT in our DFT code. rev-vdW-DF2 made the structures and vibrations, from starts that learned potentials proposed, and r²SCAN+rVV10, optB88-vdW and RPBE are single points on those structures. optB88-vdW is close kin to rev-vdW-DF2, so their agreement shows little. RPBE has no dispersion, so it binds large fragments too weakly, to the slab and to each other. A star marks what is adsorbed. Energies are electronic, with no zero-point energy unless they say so. PET-MAD ran with D3 dispersion. The slab is Ru100, with its lowest 50 atoms held, in a cell of 1.59 nm² by 27.5 Å, with a dipole correction. Its k-mesh is 2×2 shifted for structures and 3×3 shifted for energies, which are extrapolated from a Gaussian smearing of 0.2 eV. Each energy had a search for lower electronic states. rev-vdW-DF2's also tested for a magnet, and the other methods have spin only where it found one. In a bond or a structure the slab's atoms are marked (s) and the layer's (l), and z is from the slab's highest atom under the layer alone. Atoms count as bonded within 1.22 times the sum of their covalent radii plus 0.1 Å, and hollows of different stacking aren't told apart. Wavenumbers are with the slab held still, so by the reduced mass the stretch of a bond to one of its atoms is too low, by up to about half where that atom is much the lighter. The layer is held still too, so the stretch of a heavy atom's bond to one of its light atoms can be several times too low. The layer's copies are spectators, and whatever the equation names is added to them. Every structure has that same count, which stay whole on the slab but are arranged anew, and its energy is taken against the layer alone, as its own search arranged it, which needn't be the lowest way. What is added can squeeze the spectators into the rest of a small cell, which can cost more than on a wide face at this coverage. Only a metal atom that is added, bare or in a complex, may bond to spectators, and not if one of its ligands is their like. Any other bond to one counts as another species, and so as another step. Whether such a layer would form, or last at a process's temperature, isn't tested here. Each reactant and product is at its lowest found, in a cell of its own with the whole layer. But Ru(EtCp)(dmpd)* was sought by landing the free molecule, so a lower form may lie behind a barrier. A path may pass through such a form, and the values still count from the given one.", "the_layer_alone_in_rev-vdW-DF2": {"copies_by_their_bonds": {"C to 1 Ru (×5); H to 1 Ru": 1}}, "search": "The learned potential PET-MAD began 64 scans, and refined the lowest. DFT tried 2 of its lowest paths, and a lower one may exist. Moves between sites, of the spectators too, are taken to be faster than the step.", "known_errors": ["Against 15 barriers of small molecules on Ru, Rh, Ir and NiAl, derived from measurements (three are those of functionals that match molecular beams, one of them RPBE), the mean absolute error was 0.41 eV (46% of the mean size) in rev-vdW-DF2, 0.50 (55%) in r²SCAN+rVV10, 0.35 (39%) in optB88-vdW and 0.16 (18%) in RPBE. On average rev-vdW-DF2 put the 7 from the gas 0.56 eV (77%) too low, the 5 splittings on the surface 0.29 eV (31%) too low and the 3 recombinations 0.28 eV (22%) too high. In rev-vdW-DF2, 29 differences between them of over 0.2 eV (0.87 on average) were 58% off, and 86% had the right sign. So rev-vdW-DF2 missed our pass mark (0.2 eV and 25%, with differences under 50% off and 85% right in sign). RPBE met it. Trends between faces are barely tested. No measured case had a halogen, a precursor or a large ligand, or was on Mo or a silicide.", "In all 26 whole reactions that were checked against tabulated enthalpies (of metal halides, carbonyls and RuO₄), all four methods put the way from the gaseous precursor to the film too far uphill, by a mean 1.6 to 1.9 eV a molecule (47% to 57% of the mean size). Their spread doesn't show this error, and how it's shared among the steps is unknown.", "That check is of clean faces. Among spectators only two values were checked, water's binding among O on Ru and CO's barrier to burning among O on Rh (with 0.44 of a layer, against the measured 0.5), and the mean absolute error was 0.18 eV (20% of the mean size) in rev-vdW-DF2, 0.33 (37%) in r²SCAN+rVV10, 0.18 (21%) in optB88-vdW and 0.27 (30%) in RPBE. These are too few for a pass.", "A lower arrangement may exist. A fragment that is no step's reactant has seldom had such a start.", "Of 161 random states and tops on covered faces, a search twice as long from another seed found one lower by over 0.1 eV for 29 (18%), by 1.12 eV at most, and only a higher one for 25. It found one for 1 of the 2 that had none.", "In 14 random cases with no spin in the narrower cells, VASP's r²SCAN+rVV10 gave the saddles' heights over their two ends within 0.008 eV of this program's on average (1.0% of their mean size), and 0.04 eV at worst."], "outcome": "On the lowest proposed path DFT couldn't converge this step's saddle, so the barrier is only an estimate, which may be too high or too low. The top is no stationary point: DFT relaxed it with its reacting coordinates held where PET-MAD's path was highest, and with springs on any other bond within the adsorbate that was about to part. Its distances from the slab were held too, as a first relaxation slid away from that point or was otherwise unsound. ", "in_rev-vdW-DF2": {"apart": {"Ru(EtCp)(dmpd)*": "C to 1 Ru (×2); C to 2 Ru; H to 1 Ru"}, "at_the_top": {"bonds_to_the_slab_Å": {"C2–Ru(s)": [2.22], "C10–Ru(s)": [2.33], "C13–Ru(s)": [2.19]}, "own_bonds_Å": {"Ru1–C2": 2.4, "Ru1–C5": 2.47, "C2–C5": 1.43, "C5–C6": 1.52, "C5–C10": 1.45, "C10–C12": 1.44, "Ru1–C13": 2.48, "C12–C13": 1.45, "C12–C16": 1.51, "C20–C24": 1.53, "Ru1–C27": 2.16, "C24–C27": 1.5, "Ru1–C28": 2.15, "C27–C28": 1.45, "Ru1–C30": 2.16, "C28–C30": 1.44, "Ru1–C32": 2.16, "C30–C32": 1.44, "Ru1–C34": 2.15, "C27–C34": 1.44, "C32–C34": 1.43}, "bader_charge_e": -0.04, "bader_charges_e": {"Ru1": 0.6, "C2": -0.24, "C5": -0.1, "C6": 0.0, "C10": -0.14, "C12": -0.09, "C13": -0.23, "C16": 0.0, "C20": 0.03, "C24": 0.07, "C27": -0.07, "C28": -0.11, "C30": -0.09, "C32": -0.1, "C34": -0.1}, "work_function_eV": {"the_layer_alone": 4.48, "with_it": 3.4}, "to_the_nearest_spectators_Å": ["H15–H(l) 2.22"], "structure_Å": "Ru1 0.00 0.00 3.94; C2 0.76 1.36 2.11; H3 -0.31 1.06 2.01; H4 0.88 2.40 2.43; C5 1.85 0.48 2.38; C6 3.15 1.09 2.87; H7 3.47 0.60 3.80; H8 4.00 0.93 2.15; H9 3.06 2.17 3.03; C10 1.87 -0.97 2.34; H11 2.78 -1.41 2.76; C12 0.74 -1.88 2.33; C13 -0.64 -1.52 2.08; H14 -1.05 -0.49 2.20; H15 -1.36 -2.26 2.46; C16 0.99 -3.28 2.83; H17 0.54 -4.05 2.16; H18 0.49 -3.42 3.80; H19 2.06 -3.51 2.93; C20 -2.10 3.81 5.49; H21 -2.96 3.35 6.00; H22 -1.34 4.06 6.25; H23 -2.44 4.74 5.02; C24 -1.52 2.87 4.42; H25 -2.28 2.66 3.64; H26 -0.69 3.38 3.91; C27 -1.04 1.57 4.99; C28 0.22 1.29 5.65; H29 1.03 2.00 5.79; C30 0.21 -0.08 6.09; H31 1.01 -0.59 6.62; C32 -1.05 -0.66 5.71; H33 -1.38 -1.68 5.90; C34 -1.81 0.35 5.04; H35 -2.80 0.23 4.60; Ru(s) 0.87 0.98 -0.07; Ru(s) 2.20 -1.39 0.08; Ru(s) -0.53 -1.45 -0.10; H(l) -3.57 -2.08 2.55"}}, "notes": ["The clean face's top is no saddle.", "In RPBE the reactant lies above the free molecule at this structure, so barriers and rates from that state mean little there."], "doubts": ["The barrier to getting through the layer from the gas has no estimate here, and may be what limits this step."], "run_times": ["a search for a fragment's layers with the learned potential PET-MAD (244 atoms): 4,527 s on 16 vCPUs (AMD EPYC).", "anneals by molecular dynamics, and relaxations with a learned potential, and not DFT (116 atoms): 98 s on one shared H100.", "relaxations with a learned potential, and not DFT (116 atoms): 2 s on one shared H100.", "rev-vdW-DF2 relaxation of a slab in our DFT code, 5 runs (116 atoms): 309 to 689 s each on 16 vCPUs (AMD EPYC).", "rev-vdW-DF2 single point on a slab in our DFT code, with a search for lower electronic states, 3 runs (116 to 151 atoms): 76 to 1,137 s each on 16 vCPUs (AMD EPYC).", "a search for a fragment's poses with the learned potential PET-MAD (135 atoms): 786 s on 16 vCPUs (AMD EPYC).", "a search for a step's saddles with the learned potential PET-MAD, 2 runs (135 to 151 atoms): 6,325 to 8,896 s each on 16 vCPUs (AMD EPYC, Intel Xeon).", "a search for a fragment's poses among spectators with the learned potential PET-MAD (151 atoms): 593 s on 16 vCPUs (AMD EPYC).", "rev-vdW-DF2 search for a saddle and its ends in our DFT code, with the learned potential PET-MAD choosing the steps (151 atoms): 8,178 s on 16 vCPUs (AMD EPYC).", "r²SCAN+rVV10 single point on a slab in our DFT code, with a search for lower electronic states, 2 runs (116 to 151 atoms): 404 to 506 s each on 16 vCPUs (AMD EPYC).", "optB88-vdW single point on a slab in our DFT code, with a search for lower electronic states, 2 runs (116 to 151 atoms): 115 to 456 s each on 16 vCPUs (AMD EPYC, Intel Xeon).", "RPBE single point on a slab in our DFT code, with a search for lower electronic states, 2 runs (116 to 151 atoms): 81 to 127 s each on 16 vCPUs (AMD EPYC).", "rev-vdW-DF2 relaxation of a held top in our DFT code, with the learned potential PET-MAD choosing the steps (151 atoms): 331 s on 16 vCPUs (AMD EPYC).", "rev-vdW-DF2 force constants of an adsorbate by finite differences in our DFT code, 6 runs (151 atoms): 1,412 to 3,767 s each on 16 vCPUs (AMD EPYC, Intel Xeon)."]}